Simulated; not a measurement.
{"series": "Ions by the loss of H from WH₃₋ₙFₙ, in the gas", "what_changes": "the number of H ligands that F replaces, n", "about": "These values are gathered from the members' own records, and the series may have further members that aren't given here. A pair of members is compared in the methods that have both. The methods disagree on it if two put it in opposite orders, each by more than any stated margin, and it's otherwise too close to tell if one is within that margin. Signs are counted likewise. A percentage is null where the mean size is within the margin. Agreement between methods doesn't show that they're right.", "quantities": [{"quantity": "the threshold at 0 K of dissociative attachment, with the electron on what is lost, in eV", "methods_and_checks": ["A threshold is the least energy that an electron has to bring for the parts at rest, with no barrier or resonance calculated, and a negative one means that the step gives out energy. Single points in PySCF, in a triple-zeta basis with diffuse functions (quadruple zeta for CCSD(T)), on ωB97X-D3(BJ) structures, with a shared spin–orbit shift and, unless the value is vertical, zero-point energy. A member may never have been made. Each ion has the lowest form that any start reached. Other isomers weren't searched for, and may lie lower. Thresholds of attachment aren't checked against measurements."], "members": [{"member": "e⁻ + WH3 → WH2 + H⁻", "ωB97M-V": 2.17, "PBE0-D3(BJ)": 2.21, "r²SCAN-D4": 2.21, "B2GP-PLYP-D3(BJ)": 2.35, "CCSD(T)": 2.15}, {"member": "e⁻ + WH2F → WHF + H⁻", "ωB97M-V": 2.31, "PBE0-D3(BJ)": 2.36, "r²SCAN-D4": 2.34, "B2GP-PLYP-D3(BJ)": 2.49, "CCSD(T)": 2.29}, {"member": "e⁻ + WHF2 → WF2 + H⁻", "note": "The methods disagree on the spin of WF2: the singlet is lower in r²SCAN-D4, by up to 0.13 eV. The relaxed WF2 is taken as the triplet in every method. The methods disagree on the spin of WF2: the quintet is lower in r²SCAN-D4, by up to 0.09 eV. The relaxed WF2 is taken as the triplet in every method. Its own record has more doubts.", "ωB97M-V": 1.64, "PBE0-D3(BJ)": 2.14, "r²SCAN-D4": 2.25, "B2GP-PLYP-D3(BJ)": 1.93, "CCSD(T)": 1.79}], "agreement": {"margin": 0.05, "all methods": {"on_each_member's_sign": {"agree": 3, "disagree": 0}, "on_each_pair's_order": {"agree": 2, "disagree": 0, "too_close_to_tell": 1}}, "PBE0-D3(BJ) against ωB97M-V": {"on_each_member's_sign": {"agree": 3, "disagree": 0}, "on_each_pair's_order": {"agree": 3, "disagree": 0}, "mean_difference": 0.197, "mean_absolute_difference_as_percent_of_the_mean_size": 9.6, "mean_absolute_difference_in_changes_between_members_as_percent_of_their_mean_size": 68.7}, "r²SCAN-D4 against ωB97M-V": {"on_each_member's_sign": {"agree": 3, "disagree": 0}, "on_each_pair's_order": {"agree": 2, "disagree": 0, "too_close_to_tell": 1}, "mean_difference": 0.227, "mean_absolute_difference_as_percent_of_the_mean_size": 11.1, "mean_absolute_difference_in_changes_between_members_as_percent_of_their_mean_size": 86.6}, "B2GP-PLYP-D3(BJ) against ωB97M-V": {"on_each_member's_sign": {"agree": 3, "disagree": 0}, "on_each_pair's_order": {"agree": 3, "disagree": 0}, "mean_difference": 0.217, "mean_absolute_difference_as_percent_of_the_mean_size": 10.6, "mean_absolute_difference_in_changes_between_members_as_percent_of_their_mean_size": 16.4}, "CCSD(T) against ωB97M-V": {"on_each_member's_sign": {"agree": 3, "disagree": 0}, "on_each_pair's_order": {"agree": 3, "disagree": 0}, "mean_difference": 0.0367, "mean_absolute_difference_as_percent_of_the_mean_size": 3.1, "mean_absolute_difference_in_changes_between_members_as_percent_of_their_mean_size": 25.4}}}, {"quantity": "the threshold at 0 K of dissociative ionisation, in eV", "methods_and_checks": ["A threshold is the least energy that an electron has to bring for the parts at rest, with no barrier or resonance calculated, and a negative one means that the step gives out energy. Single points in PySCF, in a triple-zeta basis with diffuse functions (quadruple zeta for CCSD(T)), on ωB97X-D3(BJ) structures, with a shared spin–orbit shift and, unless the value is vertical, zero-point energy. A member may never have been made. Each ion has the lowest form that any start reached. Other isomers weren't searched for, and may lie lower. The check that follows covers only the members that are marked as within it. On 16 measured thresholds of dissociative ionisation (of halomethanes, three hydrides and three carbonyls), ωB97M-V is off by a mean of 0.25 eV (2.1%), which passes the limit of 3% that was set beforehand, as do its trends."], "members": [{"member": "e⁻ + WH3 → WH2⁺ (rearranged) + H + 2 e⁻", "note": "WH2⁺ has 1 new H–H contact at a bonding distance (0.80 Å). So this value isn't comparable with an intact ion's.", "ωB97M-V": 11.24, "PBE0-D3(BJ)": 11.12, "r²SCAN-D4": 11.31, "B2GP-PLYP-D3(BJ)": 11.12, "CCSD(T)": 11.06}, {"member": "e⁻ + WH2F → WHF⁺ + H + 2 e⁻", "ωB97M-V": 11.33, "PBE0-D3(BJ)": 11.29, "r²SCAN-D4": 11.35, "B2GP-PLYP-D3(BJ)": 11.24, "CCSD(T)": 11.31}, {"member": "e⁻ + WHF2 → WF2⁺ + H + 2 e⁻", "note": "The doublet of WHF2 lies too close to its quartet to be sure of its spin.", "ωB97M-V": 11.16, "PBE0-D3(BJ)": 11.08, "r²SCAN-D4": 11.06, "B2GP-PLYP-D3(BJ)": 11.0, "CCSD(T)": 11.05}], "agreement": {"margin": 0.05, "all methods": {"on_each_member's_sign": {"agree": 3, "disagree": 0}, "on_each_pair's_order": {"agree": 1, "disagree": 0, "too_close_to_tell": 2}}, "PBE0-D3(BJ) against ωB97M-V": {"on_each_member's_sign": {"agree": 3, "disagree": 0}, "on_each_pair's_order": {"agree": 2, "disagree": 0, "too_close_to_tell": 1}, "mean_difference": -0.08, "mean_absolute_difference_as_percent_of_the_mean_size": 0.7, "mean_absolute_difference_in_changes_between_members_as_percent_of_their_mean_size": 47.1}, "r²SCAN-D4 against ωB97M-V": {"on_each_member's_sign": {"agree": 3, "disagree": 0}, "on_each_pair's_order": {"agree": 2, "disagree": 0, "too_close_to_tell": 1}, "mean_difference": -0.00333, "mean_absolute_difference_as_percent_of_the_mean_size": 0.6, "mean_absolute_difference_in_changes_between_members_as_percent_of_their_mean_size": 100.0}, "B2GP-PLYP-D3(BJ) against ωB97M-V": {"on_each_member's_sign": {"agree": 3, "disagree": 0}, "on_each_pair's_order": {"agree": 3, "disagree": 0}, "mean_difference": -0.123, "mean_absolute_difference_as_percent_of_the_mean_size": 1.1, "mean_absolute_difference_in_changes_between_members_as_percent_of_their_mean_size": 41.2}, "CCSD(T) against ωB97M-V": {"on_each_member's_sign": {"agree": 3, "disagree": 0}, "on_each_pair's_order": {"agree": 2, "disagree": 0, "too_close_to_tell": 1}, "mean_difference": -0.103, "mean_absolute_difference_as_percent_of_the_mean_size": 0.9, "mean_absolute_difference_in_changes_between_members_as_percent_of_their_mean_size": 94.1}}}, {"quantity": "the threshold at 0 K of dissociative attachment, with the electron on what remains, in eV", "methods_and_checks": ["A threshold is the least energy that an electron has to bring for the parts at rest, with no barrier or resonance calculated, and a negative one means that the step gives out energy. Single points in PySCF, in a triple-zeta basis with diffuse functions (quadruple zeta for CCSD(T)), on ωB97X-D3(BJ) structures, with a shared spin–orbit shift and, unless the value is vertical, zero-point energy. A member may never have been made. Each ion has the lowest form that any start reached. Other isomers weren't searched for, and may lie lower. Thresholds of attachment aren't checked against measurements."], "members": [{"member": "e⁻ + WH3 → WH2⁻ + H", "ωB97M-V": 2.19, "PBE0-D3(BJ)": 2.04, "r²SCAN-D4": 2.17, "B2GP-PLYP-D3(BJ)": 2.22, "CCSD(T)": 2.07}, {"member": "e⁻ + WH2F → WHF⁻ + H", "note": "The methods disagree on the spin of WHF⁻: the sextet is lower in PBE0-D3(BJ) and r²SCAN-D4, by up to 0.13 eV. The relaxed WHF⁻ is taken as the quartet in every method.", "ωB97M-V": 1.82, "PBE0-D3(BJ)": 1.94, "r²SCAN-D4": 2.09, "B2GP-PLYP-D3(BJ)": 1.88, "CCSD(T)": 1.76}, {"member": "e⁻ + WHF2 → WF2⁻ + H", "note": "The methods disagree on the spin of WF2⁻: the doublet is lower in r²SCAN-D4, by up to 0.04 eV. The relaxed WF2⁻ is taken as the quartet in every method. The doublet of WHF2 lies too close to its quartet to be sure of its spin.", "ωB97M-V": 1.46, "PBE0-D3(BJ)": 1.66, "r²SCAN-D4": 1.86, "B2GP-PLYP-D3(BJ)": 1.47, "CCSD(T)": 1.44}], "agreement": {"margin": 0.05, "all methods": {"on_each_member's_sign": {"agree": 3, "disagree": 0}, "on_each_pair's_order": {"agree": 3, "disagree": 0}}, "PBE0-D3(BJ) against ωB97M-V": {"on_each_member's_sign": {"agree": 3, "disagree": 0}, "on_each_pair's_order": {"agree": 3, "disagree": 0}, "mean_difference": 0.0567, "mean_absolute_difference_as_percent_of_the_mean_size": 8.6, "mean_absolute_difference_in_changes_between_members_as_percent_of_their_mean_size": 47.9}, "r²SCAN-D4 against ωB97M-V": {"on_each_member's_sign": {"agree": 3, "disagree": 0}, "on_each_pair's_order": {"agree": 3, "disagree": 0}, "mean_difference": 0.217, "mean_absolute_difference_as_percent_of_the_mean_size": 12.6, "mean_absolute_difference_in_changes_between_members_as_percent_of_their_mean_size": 57.5}, "B2GP-PLYP-D3(BJ) against ωB97M-V": {"on_each_member's_sign": {"agree": 3, "disagree": 0}, "on_each_pair's_order": {"agree": 3, "disagree": 0}, "mean_difference": 0.0333, "mean_absolute_difference_as_percent_of_the_mean_size": 1.8, "mean_absolute_difference_in_changes_between_members_as_percent_of_their_mean_size": 6.8}, "CCSD(T) against ωB97M-V": {"on_each_member's_sign": {"agree": 3, "disagree": 0}, "on_each_pair's_order": {"agree": 3, "disagree": 0}, "mean_difference": -0.0667, "mean_absolute_difference_as_percent_of_the_mean_size": 3.7, "mean_absolute_difference_in_changes_between_members_as_percent_of_their_mean_size": 13.7}}}]}